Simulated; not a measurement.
{"formula": "K2Hg7", "space_group": "P-3m1", "property": "surface energy and work function", "of": {"face": "(0 0 0 1)", "termination": "half a plane of Hg, with K at 1.03 Å beneath it as cut"}, "method": {"name": "r²SCAN on a slab", "program": "dft", "known_error": "In our r²SCAN tests, work functions were 0.2 eV too low on average and up to 0.7 (37 faces of 16 crystals), and five elements' mean surface energies within 21% of measurement; compounds' are untested."}, "notes": ["The surface stress is rough: in our test on one face of a metal, it went from 0.8 to 1.9 N/m with the mesh and the thickness.", "The cut leaves half of one plane on each side, and a face that ends in a whole plane can have very different values.", "The cut breaks 14.3 K–Hg (3.61 Å) and 7.1 Hg–Hg (3.03 Å) bonds per nm², for the two new faces together.", "The slab is bare and stoichiometric. A learned potential (PET-OMat) chose its cut and starting positions, from which r²SCAN relaxed it. A reconstruction may have been missed, and no other thickness was tried.", "The values leave out spin–orbit coupling."], "caution": "Some of these results are doubtful; see the notes after them.", "structure": {"cell": {"a": 6.967, "c": 6.304}, "sites": [["K", "2d", "1/3", "2/3", 0.1628], ["Hg", "1a", 0, 0, 0], ["Hg", "6i", 0.1822, 0.8178, 0.6693]], "relaxed_in": "r²SCAN", "starting_structure": "a calculated one from the Materials Project", "slab": {"atoms": 36, "thickness_A": 12.6, "surface_cell": {"a": 6.97, "b": 12.07, "gamma": 90.0}}}, "values": {"surface_energy_J_per_m2": 0.25, "work_function_eV": 2.88, "tensile_surface_stress_averaged_over_directions_N_per_m": 0.3, "outer_atoms_move_out_from_slab_middle_A": {"Hg": -0.2}}, "ground_state": {"method": "r²SCAN", "program": "dft", "energy_above_hull_meV_per_atom": 0, "magnetic_order": "none"}, "notes_on_the_results": {"notes": ["The atoms of so soft a crystal can stay where the learned potential left them, with forces under the limit, so the outer atoms' moves are unsure.", "Another cut of this face gives 0.26 J/m², as the mean of its two sides."]}, "run_times": {"this_property": ["The learned potential PET-OMat, first guess at the structure, which DFT may not use (9 atoms): 9 s on 4 vCPUs (AMD EPYC).", "The learned potential PET-OMat, screening and relaxations of candidate slabs, 3 runs (at most 112 atoms): from 65 s (1 face) to 4.2 min (12 faces) on 16 vCPUs (AMD EPYC), summing to 6.4 min.", "r²SCAN relaxation in a fixed cell, 6 runs (cell with vacuum): from 19 s (18 atoms, 36 k-points, 4 steps) to 2.4 min (54 atoms, 18 k-points, 9 steps) on 16 vCPUs (AMD EPYC), summing to 6.5 min.", "r²SCAN single point, 11 runs: from 14 s (9 atoms, 704 k-points) to 96 s (54 atoms, 40 k-points, cell with vacuum) on 16 vCPUs (AMD EPYC), summing to 9.2 min.", "Together these used 5.9 vCPU-hours.", "These runs were for 6 cuts of its faces together."]}}